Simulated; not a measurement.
{"formula": "YAg2Ga", "space_group": "P6_3/mmc", "property": "relaxed structure and formation energy", "method": {"name": "r²SCAN", "program": "dft", "known_error": "On alloys and other crystals with few anions or none in our tests, it missed measured formation enthalpies by 0.05 eV per atom and volumes by 1.5% on average. Its competing phases and elements may have used any of our builds. Put on one zero, their energies agreed within 0.13 meV per atom in nine of ten, but about one magnetic run in fifty ended in another state."}, "notes": ["A learned potential took the relaxation's first steps, and DFT finished it. No distortion of lower symmetry was looked for, except any that an order of spins or orbitals brings, so the crystal may be unstable against one.", "The hull is built from a list of measured and predicted phases of these elements, in the same method. Most of those were relaxed by a learned potential and then loosely by DFT, which in a few left the potential's cell as it was.", "In our tests the cohesive energies of 22 transition metals missed by 0.4 eV per atom on average, and a compound carries its elements' errors in proportion.", "The states at the Fermi level are averaged over about 0.1 eV.", "The formation energy is relative to hcp Y (ferromagnetic in r²SCAN, unlike the real metal; the moments lower that metal by about 40 meV per Y atom), fcc Ag and α-Ga."], "structure": {"cell": {"a": 4.558, "c": 9.038}, "sites": [["Y", "2c", "1/3", "2/3", 0.25], ["Ag", "4f", "1/3", "2/3", 0.586], ["Ga", "2a", 0, 0, 0]], "relaxed_in": "r²SCAN", "before_relaxation": {"source": "a guess, made by putting other elements into a known structure and scaling its cell", "space_group": "P6_3/mmc", "cell": {"a": 4.577, "c": 9.088}, "sites": [["Y", "2c", "1/3", "2/3", 0.25], ["Ag", "4f", "1/3", "2/3", 0.5881], ["Ga", "2a", 0, 0, 0]]}}, "values": {"formation_energy_eV_per_atom": -0.327, "energy_above_hull_meV_per_atom": 103, "cohesive_energy_eV_per_atom": 3.5, "band_gap_eV": 0.0, "states_at_fermi_level_per_eV_per_atom": 0.54, "unenhanced_sommerfeld_coefficient_mJ_per_K2_per_mol_of_atoms": 1.28, "density_g_per_cm3": 7.65, "volume_Å3_per_atom": 20.32, "magnetic_order": "none", "dimensions_of_bonding": 3, "is_polar": false, "nearest_neighbours_Å": {"Ag–Ga": 2.74, "Y–Ag": 3.02}, "neighbours": {"Y": "8 Ag (6 at 3.02 and 2 at 3.04 Å) and 6 Ga at 3.47 Å", "Ag": "3 Ga at 2.74 Å, 4 Ag (1 at 2.97 and 3 at 3.06 Å) and 4 Y (3 at 3.02 and 1 at 3.04 Å)", "Ga": "6 Ag at 2.74 Å and 6 Y at 3.47 Å"}, "lowest_mixture_of_other_formulas": [{"formula": "YAgGa", "space_group": "Imm2", "share_of_atoms": 0.75, "formation_energy_eV_per_atom": -0.573, "structure_is_by_analogy": true}, {"formula": "Ag", "share_of_atoms": 0.25}], "energy_above_that_mixture_meV_per_atom": 103}, "notes_on_the_results": {"notes": ["Another structure of this formula, one built by analogy in space group Fm-3m, lies 7 meV per atom above the crystal.", "No lower state came from starting with parallel or opposed spins."]}, "run_times": {"relaxation_and_ground_state": ["The learned potential PET-MAD, first guess at the structure, which DFT may not use (8 atoms): 16 s on 4 vCPUs (AMD EPYC).", "r²SCAN single point, 7 runs (8 atoms): from 7 s (256 k-points, light settings) to 13 s (726 k-points) on 4 vCPUs (AMD EPYC), summing to 69 s.", "r²SCAN single point, 3 runs (16 atoms, 128 k-points, spin-polarised, light settings): 10 to 16 s each on 16 vCPUs, summing to 39 s.", "r²SCAN relaxation (8 atoms, 256 k-points, 5 steps): 14 s on 4 vCPUs (AMD EPYC).", "r²SCAN relaxation (8 atoms, 726 k-points, 4 steps): 13 s on 16 vCPUs (AMD EPYC).", "r²SCAN single point with band energies (8 atoms, 405 k-points, bands at 147 k-points): 6 s on 16 vCPUs (AMD EPYC).", "Together these used 22 vCPU-minutes."]}}